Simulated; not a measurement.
{"formula": "Bi4GeSe7", "space_group": "P-3m1", "property": "electric field gradients and quadrupole couplings", "method": {"name": "r²SCAN+rVV10", "program": "dft", "known_error": "In our tests on 74 crystals, 83 quadrupole couplings of various elements lay typically 10% from the measured ones, and within 25% four times in five, though small ones can be far off."}, "notes": ["The gradients are for atoms at rest. Vzz is the tensor's principal value of largest size. A coupling is the size of eQVzz/h, for the isotope's tabulated quadrupole moment Q (Stone, IAEA, INDC(NDS)-0833, 2021, and for Bi arXiv:2503.19488). A site's number counts its element's sites in the structure's order. The gradients are calculated with harder PAW data than usual, which can change the gradients at elements other than Bi by about a tenth.", "Spin–orbit coupling is left out, which can move the gradients at and beside Bi. In our tests it moved some heavy elements' by next to nothing, and Bi's in Bi₂Se₃ by over half.", "The remaining notes are on the crystal's structure and ground state.", "The ground state's two gaps alone don't show whether spin–orbit coupling has inverted the bands.", "Without spin–orbit coupling, the gap in r²SCAN+rVV10 of a compound of Pb, Bi or Po can be far wider than the real one, as it is in PbTe and Bi₂Te₃.", "With spin–orbit coupling a gap in r²SCAN+rVV10 is usually too narrow, unless the bands are inverted, so it needn't be nearer the real one than the gap without."], "structure": {"cell": {"a": 4.114, "c": 22.829}, "sites": [["Bi", "2d", "1/3", "2/3", 0.1541], ["Bi", "2d", "1/3", "2/3", 0.4148], ["Ge", "1a", 0, 0, 0], ["Se", "1b", 0, 0, 0.5], ["Se", "2c", 0, 0, 0.2228], ["Se", "2d", "1/3", "2/3", 0.654], ["Se", "2d", "1/3", "2/3", 0.9321]], "relaxed_in": "r²SCAN+rVV10", "starting_structure": "a calculated one from the Alexandria database"}, "values": {"sites": {"Bi1": {"Vzz_1e21_V_per_m2": -0.26, "asymmetry": 0.0, "Vzz_axis": "along c", "isotope": "209Bi", "quadrupole_coupling_size_MHz": 2.65, "highest_NQR_line_MHz": 0.442}, "Bi2": {"Vzz_1e21_V_per_m2": 1.69, "asymmetry": 0.0, "Vzz_axis": "along c", "isotope": "209Bi", "quadrupole_coupling_size_MHz": 17.2, "highest_NQR_line_MHz": 2.87}, "Ge": {"Vzz_1e21_V_per_m2": 0.32, "asymmetry": 0.0, "isotope": "73Ge", "quadrupole_coupling_size_MHz": 1.53, "highest_NQR_line_MHz": 0.254}, "Se1": {"Vzz_1e21_V_per_m2": 8.42, "asymmetry": 0.0}, "Se2": {"Vzz_1e21_V_per_m2": -2.8, "asymmetry": 0.0}, "Se3": {"Vzz_1e21_V_per_m2": -2.52, "asymmetry": 0.0}, "Se4": {"Vzz_1e21_V_per_m2": 2.52, "asymmetry": 0.0}}}, "ground_state": {"method": "r²SCAN+rVV10", "program": "dft", "energy_above_hull_meV_per_atom": 16, "magnetic_order": "none"}, "notes_on_the_results": {"notes": ["By Löwdin's projections, Bi1's p orbital along the axis of Vzz holds 0.78 electrons, and the two across it 0.79 each on average; Bi2's p orbital along the axis of Vzz holds 0.78 electrons, and the two across it 0.79 each on average. These counts move charge from anions to cations, so they compare only between sites with like neighbours, and to about 0.03 electron. In our tests an imbalance of under 0.2 electron followed the gradient poorly."]}, "run_times": {"this_property": ["r²SCAN+rVV10 single point with electric field gradients (12 atoms, 144 k-points, 800 eV cutoff): 38 s on 4 vCPUs (AMD EPYC).", "r²SCAN+rVV10 single point (12 atoms, 144 k-points): 17 s on 4 vCPUs (AMD EPYC).", "Together these used 3.7 vCPU-minutes."]}}